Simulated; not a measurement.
{"material": "amorphous SiO₂/largely crystalline HfO₂ with an oxide layer of 75% Ag and 25% Ti", "family": "dipole layers between amorphous silica and largely crystalline hafnia", "design": {"dopant": "Ag", "codopant": "Ti", "share": 25}, "added_cations_1e14_per_cm2": {"Ag": 5.44, "Ti": 1.81}, "method": "Learned potentials made this structure. NEP89 quenched the two films, and PET-MAD relaxed them, and then, with every mass set to 25 u, melted the middle of the stack at 5000 K, held it at 3200 K for 4.5 ps, cooled it to 1400 K in 9 ps and then to 100 K, and relaxed it. r²SCAN at 500 eV (PAW, Γ point, dipole correction) then relaxed it for up to 12 steps, towards 0.12 eV/Å. Atoms tagged 0 stayed where the potentials put them, and those tagged 2 moved as one body. The undoped stacks' and crystalline oxides' values were calculated beforehand in the DFT code, with the same PAW files. A threshold shift is the vacuum step of a blank, which is the same stack with a layer of HfO₂, less this stack's.", "check_against_measurements": "This method missed its check: for six elements, differences between mean shifts were 0.32 V off, where 0.25 was allowed and predicting no change gives 0.44. That supports a large change's direction, and not its size. The other quantities are unchecked. No measured shift was compared for Ag. Measured with Ti alone, in other stacks: about +0.25 V for 1 nm of its oxide (Maeng et al., Applied Physics Letters 96, 082905, 2010).", "limits": "There is no silicon channel, gate metal or fixed charge, and the layer was put at the interface by hand. The potentials have no explicit long-range electrostatics. PET-MAD's energies favour large dipoles more than r²SCAN's do, so it probably exaggerates differences between layers. The slab's free faces can set its gap. The melt's height is fixed by an assumed volume for each oxide, which the added thickness mostly repeats.", "note": "This is one small glass. Its step scatters from glass to glass by 0.6 to 1.2 V, depending on the layer, so only the mean of many is a prediction. A state's shares are as the DFT code divides it among the atoms, and another division would give other shares.", "zero_of_the_shifts": "The blank only adds HfO₂ to HfO₂, which should shift nothing, yet its vacuum step lies 0.26 ± 0.05 V from that of the stack with no layer, for an unknown cause. So the zero of these shifts is unsure by about that much, and those from the blank were mostly more negative than the measured ones.", "threshold_shift_of_all_cells_V": {"mean": -0.882, "standard_error": 0.079, "cells": 122, "mean_from_the_stack_with_no_layer": -0.603}, "r2SCAN": {"vacuum_step_hafnia_less_silica_eV": -1.231, "slab_gap_eV": 2.265, "highest_filled_state_shares": {"O": 0.44, "Si": 0.0, "Hf": 0.01, "Ti": 0.02, "Ag": 0.53}, "lowest_empty_state_shares": {"O": 0.34, "Si": 0.01, "Hf": 0.04, "Ti": 0.07, "Ag": 0.55}, "threshold_shift_V": 0.315, "largest_force_left_eV_per_angstrom": 0.074, "dopants": {"Ag": {"effective_coordination_number": 2.47, "oxygen_bond_angstrom": 2.205, "share_of_its_oxygens_on_Si": 0.18, "share_of_its_oxygens_on_Hf": 0.64}, "Ti": {"effective_coordination_number": 3.91, "oxygen_bond_angstrom": 1.831, "share_of_its_oxygens_on_Si": 0.12, "share_of_its_oxygens_on_Hf": 0.62}}, "Si_O_Si_bridges": 48, "oxygens_on_one_Si": 1, "O_O_bonds": 0}, "structure_from_the_learned_potentials": {"cell_angstrom": [10.5, 10.5, 29.0], "elements": "O O O O O O O O O O Si O O Si O Si O Si Si Si O O Si O Si Si O O O O O O O O O Si Si Si Si O O O O Si Si Si Si O O O O O O Si O Si Si Si O Si Si O O O Si O O O O O O O O O Hf O O Hf O O O O Hf Hf O Hf Hf O O O O O O O Hf Hf Hf O O O Hf O O O O Hf O O O O O Hf Hf O O O O Hf O O O Hf Hf O O Hf Hf O O O Hf O Hf O O Hf Hf O Hf O Hf O O O O Ti O O Ag O Ag O Ag Ti Ag O O Ag Ag", "tags": "111111010110011001101100110001111110100000001100101011010100010101000000212212122222111121121111122112211112221212222211212122112222211111212211111111111111111", "positions_angstrom": [[1.957, 5.814, 12.312], [4.503, 6.643, 12.961], [9.461, 10.301, 10.918], [1.391, 0.434, 10.0], [10.198, 4.986, 11.009], [0.381, 4.047, 13.398], [4.453, 9.65, 6.902], [0.66, 2.379, 11.628], [8.537, 1.467, 6.453], [8.644, 7.048, 10.883], [3.558, 5.543, 12.115], [7.376, 3.233, 5.14], [0.946, 4.693, 7.142], [3.568, 2.409, 12.522], [5.736, 0.062, 10.692], [6.876, 3.673, 9.064], [5.668, 2.308, 6.665], [5.879, 0.214, 12.282], [1.631, 2.011, 10.403], [7.638, 4.477, 6.181], [7.615, 4.666, 10.131], [6.957, 2.124, 9.585], [7.037, 1.801, 5.926], [3.736, 7.984, 8.961], [0.631, 2.36, 13.384], [10.436, 10.312, 9.642], [4.227, 7.091, 6.554], [0.634, 2.072, 6.734], [2.06, 8.692, 7.036], [9.018, 8.94, 12.96], [3.943, 4.027, 12.637], [3.944, 5.801, 10.541], [7.471, 0.547, 12.607], [2.326, 2.079, 13.53], [9.895, 6.485, 13.096], [10.15, 5.696, 7.166], [8.704, 7.419, 12.481], [1.544, 3.213, 7.472], [5.978, 0.838, 9.313], [6.539, 0.26, 5.549], [0.088, 8.867, 8.868], [5.784, 6.479, 8.531], [7.687, 3.846, 7.679], [4.573, 2.698, 7.791], [5.701, 7.669, 12.455], [4.76, 6.955, 9.707], [0.469, 8.68, 7.286], [9.09, 5.178, 6.041], [5.656, 7.688, 10.84], [5.279, 3.87, 8.706], [6.08, 6.766, 16.241], [10.352, 9.984, 6.51], [3.154, 2.143, 10.986], [9.058, 0.002, 12.465], [9.738, 0.863, 8.64], [0.378, 5.328, 12.443], [5.798, 6.813, 6.924], [8.97, 5.612, 10.154], [4.536, 1.378, 8.747], [9.944, 0.983, 7.04], [3.575, 8.362, 7.372], [7.154, 7.124, 13.0], [6.461, 5.6, 6.095], [8.281, 3.707, 14.782], [6.073, 9.755, 6.765], [4.888, 1.422, 12.838], [9.519, 5.755, 8.659], [6.605, 8.215, 6.613], [3.15, 3.108, 7.131], [6.627, 10.364, 8.181], [1.504, 2.949, 9.059], [10.481, 7.232, 6.769], [4.638, 1.325, 22.042], [1.239, 5.069, 18.314], [1.136, 8.046, 23.432], [1.133, 9.3, 21.849], [4.698, 5.201, 18.266], [6.384, 5.461, 22.331], [4.529, 10.422, 18.271], [1.138, 6.574, 22.044], [6.384, 4.087, 23.802], [8.132, 9.302, 21.849], [9.885, 5.463, 22.332], [4.637, 2.794, 23.433], [6.332, 7.905, 19.782], [1.144, 3.752, 19.78], [9.962, 1.211, 18.529], [1.101, 7.579, 18.095], [8.135, 6.577, 22.042], [9.881, 5.186, 20.096], [1.208, 2.35, 18.225], [1.138, 4.048, 21.852], [8.214, 7.664, 18.087], [6.325, 10.399, 20.158], [2.808, 6.361, 18.495], [1.079, 8.943, 19.717], [2.864, 1.246, 18.704], [2.887, 1.647, 23.859], [2.885, 4.088, 23.81], [5.53, 9.241, 12.922], [8.175, 3.866, 19.726], [9.881, 1.648, 23.859], [2.887, 6.898, 23.86], [6.397, 5.16, 20.204], [8.134, 0.115, 18.282], [6.456, 6.472, 18.347], [9.964, 5.303, 16.489], [6.385, 9.338, 23.807], [8.136, 1.33, 22.033], [4.636, 6.576, 22.04], [2.844, 10.407, 20.219], [9.883, 0.212, 22.332], [4.672, 3.831, 19.744], [6.384, 6.896, 23.859], [9.885, 6.898, 23.858], [4.641, 9.301, 21.847], [4.632, 4.049, 21.851], [2.885, 0.212, 22.332], [2.87, 7.871, 19.94], [9.837, 2.611, 19.989], [1.134, 1.325, 22.049], [4.6, 9.032, 19.746], [4.637, 8.046, 23.431], [9.922, 10.417, 20.164], [2.886, 9.339, 23.801], [8.135, 2.796, 23.428], [6.245, 1.094, 18.328], [2.885, 2.638, 20.147], [8.135, 4.054, 21.846], [6.39, 1.645, 23.856], [8.134, 8.046, 23.433], [9.884, 4.09, 23.803], [6.388, 0.209, 22.331], [2.946, 5.154, 20.194], [0.37, 2.491, 15.146], [9.894, 6.352, 18.307], [8.153, 9.05, 19.662], [8.003, 5.158, 18.228], [1.135, 2.798, 23.436], [6.169, 1.488, 16.386], [2.886, 5.46, 22.336], [9.88, 9.339, 23.804], [1.119, 10.353, 18.156], [8.914, 2.665, 17.536], [3.722, 8.804, 15.236], [9.566, 3.586, 15.997], [9.996, 1.011, 13.317], [4.44, 7.76, 17.95], [4.929, 0.0, 15.55], [3.046, 6.132, 16.336], [7.196, 5.368, 15.237], [9.868, 7.894, 19.931], [7.384, 1.695, 14.62], [4.329, 7.361, 16.113], [2.13, 9.545, 16.433], [6.546, 2.661, 19.568], [4.431, 2.443, 18.199], [5.357, 3.684, 16.384], [1.808, 4.396, 15.666]]}, "structure_after_r2SCAN": {"cell_angstrom": [10.5, 10.5, 29.0], "elements": "O O O O O O O O O O Si O O Si O Si O Si Si Si O O Si O Si Si O O O O O O O O O Si Si Si Si O O O O Si Si Si Si O O O O O O Si O Si Si Si O Si Si O O O Si O O O O O O O O O Hf O O Hf O O O O Hf Hf O Hf Hf O O O O O O O Hf Hf Hf O O O Hf O O O O Hf O O O O O Hf Hf O O O O Hf O O O Hf Hf O O Hf Hf O O O Hf O Hf O O Hf Hf O Hf O Hf O O O O Ti O O Ag O Ag O Ag Ti Ag O O Ag Ag", "tags": "111111010110011001101100110001111110100000001100101011010100010101000000212212122222111121121111122112211112221212222211212122112222211111212211111111111111111", "positions_angstrom": [[1.936, 5.69, 12.327], [4.486, 6.56, 12.931], [9.414, 10.211, 10.871], [1.393, 0.395, 9.967], [10.2, 4.937, 10.99], [0.289, 3.91, 13.367], [4.453, 9.65, 6.902], [0.665, 2.327, 11.556], [8.537, 1.467, 6.453], [8.644, 7.003, 10.901], [3.54, 5.478, 12.077], [7.376, 3.233, 5.14], [0.946, 4.693, 7.142], [3.597, 2.354, 12.46], [5.748, 0.03, 10.676], [6.876, 3.673, 9.064], [5.668, 2.308, 6.665], [5.874, 0.15, 12.27], [1.654, 1.967, 10.356], [7.638, 4.477, 6.181], [7.612, 4.658, 10.129], [6.955, 2.122, 9.58], [7.037, 1.801, 5.926], [3.736, 7.984, 8.961], [0.627, 2.234, 13.274], [10.422, 10.297, 9.633], [4.227, 7.091, 6.554], [0.634, 2.072, 6.734], [2.06, 8.692, 7.036], [9.055, 8.851, 12.96], [3.972, 3.966, 12.565], [3.898, 5.784, 10.505], [7.465, 0.415, 12.611], [2.341, 2.008, 13.436], [9.869, 6.377, 13.114], [10.15, 5.696, 7.166], [8.691, 7.334, 12.505], [1.544, 3.213, 7.472], [5.978, 0.838, 9.313], [6.539, 0.26, 5.549], [0.088, 8.867, 8.868], [5.784, 6.479, 8.531], [7.687, 3.846, 7.679], [4.573, 2.698, 7.791], [5.677, 7.606, 12.458], [4.745, 6.938, 9.702], [0.469, 8.68, 7.286], [9.09, 5.178, 6.041], [5.646, 7.64, 10.845], [5.279, 3.87, 8.706], [5.622, 5.896, 16.203], [10.352, 9.984, 6.51], [3.176, 2.095, 10.926], [9.042, -0.105, 12.424], [9.738, 0.863, 8.64], [0.348, 5.221, 12.451], [5.798, 6.813, 6.924], [8.976, 5.585, 10.156], [4.536, 1.378, 8.747], [9.944, 0.983, 7.04], [3.575, 8.362, 7.372], [7.13, 7.09, 13.01], [6.461, 5.6, 6.095], [8.11, 3.107, 14.486], [6.073, 9.755, 6.765], [4.897, 1.366, 12.806], [9.519, 5.755, 8.659], [6.605, 8.215, 6.613], [3.15, 3.108, 7.131], [6.627, 10.364, 8.181], [1.504, 2.949, 9.059], [10.481, 7.232, 6.769], [4.105, 0.564, 21.997], [0.717, 4.346, 18.272], [0.602, 7.285, 23.387], [0.6, 8.539, 21.803], [4.163, 4.446, 18.204], [5.851, 4.701, 22.286], [3.998, 9.669, 18.211], [0.605, 5.814, 21.999], [5.851, 3.326, 23.756], [7.598, 8.541, 21.804], [9.352, 4.702, 22.286], [4.104, 2.034, 23.388], [5.83, 7.174, 19.766], [0.601, 3.015, 19.712], [9.454, 0.468, 18.326], [0.58, 6.86, 18.055], [7.602, 5.816, 21.996], [9.358, 4.451, 20.076], [0.722, 1.615, 18.2], [0.605, 3.288, 21.807], [7.673, 6.927, 18.053], [5.793, 9.676, 20.111], [2.289, 5.65, 18.439], [0.543, 8.228, 19.661], [2.34, 0.506, 18.675], [2.354, 0.886, 23.814], [2.352, 3.327, 23.765], [5.459, 9.184, 12.911], [7.608, 3.192, 19.747], [9.347, 0.887, 23.814], [2.354, 6.137, 23.814], [5.845, 4.442, 20.162], [7.591, -0.592, 18.211], [5.947, 5.728, 18.322], [9.44, 4.736, 16.433], [5.852, 8.577, 23.762], [7.602, 0.569, 21.988], [4.102, 5.816, 21.995], [2.305, 9.663, 20.174], [9.35, -0.549, 22.287], [4.121, 3.092, 19.688], [5.851, 6.135, 23.813], [9.352, 6.137, 23.812], [4.108, 8.54, 21.802], [4.099, 3.289, 21.805], [2.352, -0.549, 22.286], [2.361, 7.144, 19.862], [9.21, 1.91, 19.718], [0.601, 0.564, 22.003], [4.098, 8.292, 19.698], [4.104, 7.285, 23.386], [9.411, 9.696, 20.086], [2.352, 8.578, 23.755], [7.602, 2.035, 23.383], [5.692, 0.362, 18.272], [2.359, 1.904, 20.116], [7.602, 3.293, 21.801], [5.857, 0.884, 23.811], [7.601, 7.286, 23.388], [9.35, 3.329, 23.758], [5.854, -0.551, 22.286], [2.419, 4.417, 20.136], [0.408, 2.223, 15.016], [9.373, 5.63, 18.25], [7.634, 8.338, 19.608], [7.486, 4.373, 18.171], [0.602, 2.037, 23.391], [5.699, 0.886, 16.358], [2.353, 4.699, 22.291], [9.347, 8.578, 23.759], [0.607, 9.611, 18.059], [8.731, 1.719, 16.946], [3.395, 8.146, 15.205], [9.342, 3.039, 15.748], [10.034, 0.887, 13.198], [4.032, 7.021, 17.927], [4.537, -0.601, 15.411], [2.569, 5.559, 16.298], [6.796, 4.561, 15.135], [9.337, 7.174, 19.883], [7.317, 0.973, 14.923], [3.949, 6.687, 16.083], [1.703, 8.736, 16.383], [6.045, 1.946, 19.467], [3.905, 1.694, 18.17], [4.717, 2.994, 16.235], [1.835, 3.714, 15.655]]}, "run_times": ["melt and quench of 2 cells with the learned potential PET-MAD, 64 runs (159 atoms): 2,038 to 5,096 s each on 4 vCPUs (AMD EPYC, Intel Xeon).", "r²SCAN relaxation, 122 runs (159 atoms): 91 to 1,051 s each on 16 vCPUs (AMD EPYC, Intel Xeon).", "HSE06 single point, 4 runs (159 atoms): 439 to 852 s each on 16 vCPUs (AMD EPYC, Intel Xeon)."]}